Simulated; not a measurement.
{"formula": "K2TlNpO6", "space_group": "Fm-3m", "property": "refractive index and optical absorption", "method": {"name": "r²SCAN with spin–orbit coupling, by independent particles, with the shift that would give HSE06's gap without the coupling, and without excitons, local fields or phonons", "program": "dft", "known_error": "In our tests it missed 15 measured gaps of compounds of Tl, Pb or Bi by 0.4 eV on average, mostly too low, and eight refractive indices were 4% too high."}, "notes": ["Each transition is smeared by 0.1 eV, which limits how well an onset is placed.", "The remaining notes are on the crystal's structure and ground state.", "The ground state's two gaps alone don't show whether spin–orbit coupling has inverted the bands.", "Where empty 5f levels set the gap, that in r²SCAN can be far narrower than a hybrid functional's, and we haven't tested it against measurement.", "With spin–orbit coupling a gap in r²SCAN is usually too narrow, unless the bands are inverted, so it needn't be nearer the real one than the gap without."], "caution": "Some of these results are doubtful; see the notes after them.", "structure": {"cell": {"a": 8.497}, "sites": [["K", "8c", 0.25, 0.25, 0.25], ["Tl", "4a", 0, 0, 0], ["Np", "4b", 0.5, 0.5, 0.5], ["O", "24e", 0.2639, 0, 0]], "relaxed_in": "r²SCAN", "starting_structure": "a calculated one from the Alexandria database"}, "values": {"refractive_index_at_long_wavelengths": 2.18, "electronic_permittivity": 4.77, "refractive_index_at_589_nm": 2.31, "abbe_number": null, "onset_of_direct_absorption_at_1_per_μm_eV": 2.74, "onset_above_band_gap_eV": 0.48, "onset_of_direct_absorption_at_10_per_μm_eV": 3.65, "direct_absorption_at_589_nm_per_μm": 0, "efficiency_of_an_ideal_solar_cell_0.5_μm_thick_by_direct_absorption_percent": 10.2}, "ground_state": {"method": "r²SCAN", "program": "dft", "energy_above_hull_meV_per_atom": 46, "magnetic_order": "none"}, "notes_on_the_results": {"notes": ["Every transition is moved up by 1.47 eV, which without the coupling would make the least direct gap 2.62 eV, as in HSE06. The coupling narrows r²SCAN's least direct gap by 0.35 eV, to 0.79 eV, which the shift makes 2.27 eV. It narrows r²SCAN's band gap by 0.36 eV, and the same change turns the 2.62 eV in HSE06 into 2.26 eV.", "Direct absorption that is under 1 per μm, but can still matter in a thick piece, begins at the least direct gap of 2.27 eV.", "Up to 9 eV, the mean ε₂, smoothed by 0.1 eV, has peaks of 4.3 at 4.5 eV and 6.6 at 6.8 eV.", "The index rises by 0.1146 from 656 to 486 nm, for an Abbe number of 11.5, which doesn't count, since the crystal absorbs at or near those wavelengths.", "Sunlight (AM1.5G) offers 9.6 mA/cm² above the band gap of 2.26 eV, of which a film 500 nm thick on a mirror, with no reflection at its front, absorbs 5.7. With only the radiative loss of a perfect absorber with that gap, a film's efficiency would be 10.2%. That is as uncertain as the absorption near the edge.", "Without the coupling, by the same functional and shift, absorption would reach 1 per μm at 3.50 eV, which is 0.88 eV above its band gap of 2.62 eV; the index at 589 nm would be 2.29; a film's efficiency would be 1.3%.", "With an empty 5f shell, the real absorption can begin far under HSE06's gap. UO₃'s begins about 1 eV under it (Wei et al., Chem. Sci. 16, 6744, 2025), and uranyl salts absorb from 2.5 eV (Skrodzki et al., Sci. Rep. 8, 11629, 2018), though our HSE06 gives UO₂F₂ a gap of 5.0 eV. The shift exceeds the unshifted direct gap with the coupling, so the strength of the absorption near the edge is uncertain. r²SCAN misplaces the f levels of Np, so the transitions from or to them are unreliable."]}, "run_times": {"this_property": ["HSE06 single point with band energies (10 atoms, 5×5×5 k-mesh, bands at 3 k-points): 48 s on 16 vCPUs (Intel Xeon).", "r²SCAN+SOC single point with band energies (10 atoms, 4×4×4 k-mesh, with a search for the band edges over many further k-points): 29 s on 16 vCPUs (Intel Xeon).", "r²SCAN+SOC single point with independent-particle optics (10 atoms, 6×6×6 k-mesh, 30×30×30 k-mesh for the optics, 90 empty bands): 49 min on 16 vCPUs (Intel Xeon).", "r²SCAN single point with independent-particle optics (10 atoms, 6×6×6 k-mesh, 30×30×30 k-mesh for the optics, 45 empty bands): 2.8 min on 16 vCPUs (Intel Xeon).", "r²SCAN single point with independent-particle optics (10 atoms, 5×5×5 k-mesh, 45 empty bands, k·p interpolation between the k-points): 93 s on 4 vCPUs (Intel Xeon).", "Together these used 14 vCPU-hours."]}}